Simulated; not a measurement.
{"series": "Core levels after adsorption of the compounds MCl4 on bare cubic TaN(100), distorted", "what_changes": "the central atom M", "about": "These values are gathered from the members' own records, and the series may have further members that aren't given here. A pair of members is compared in the methods that have both. The methods disagree on it if two put it in opposite orders, each by more than any stated margin, and it's otherwise too close to tell if one is within that margin. Signs are counted likewise. A percentage is null where the mean size is within the margin. Agreement between methods doesn't show that they're right.", "quantities": [{"quantity": "shift of the named atom's line from the free molecule's, in eV", "methods_and_checks": ["Plane-wave PAW DFT in VASP 6.6.1, as the difference of total energies with and without a core hole, corrected on a surface for the hole's periodic images. Each functional takes the same structure, which r²SCAN+rVV10 in our DFT code relaxed, mostly from a learned potential's proposal. Each element's binding energies are tied to one measured line, so the functionals' agreement on their size shows little, and it's their changes between members that test them. The runs have a frozen core, and on our test molecules r²SCAN's 2p shifts of Al, Si, P and S were on average 6 to 7% larger than all-electron PySCF's, by up to 0.6 eV, and some metals' were off by as large a share or more. A small shift whose initial- and final-state parts nearly cancel can be off by a larger one. A member with unlike atoms of an element gives the sort that its note names. Unless the quantity names an element, that atom can be of another element from one member to the next, as the one that binds comes first. Outside metals each face has its own zero, its vacuum level, so a change of binding energy between faces includes that of their potentials, and spectra wouldn't show it as it stands. Members can differ in their site and coverage, and their own records have the known errors."], "members": [{"member": "SiCl4", "note": "2p3/2 of Si in SiCl4, bonded to 4 Cl, and to Ta of the surface; counted from free SiCl4's Si bonded to 4 Cl; its own record has a doubt; its sort is unchecked against measurements. Here the slab is probably too thin or too distorted, so Ta's lines may be off by 0.8 eV, which can be most of a shift, and others are less sure.", "r²SCAN": -5.07, "RPBE": -4.97, "PBEsol": -4.69}, {"member": "TiCl4", "note": "2p3/2 of Ti in TiCl4, bonded to 4 Cl, and to N and 2 Ta of the surface; counted from free TiCl4's Ti bonded to 4 Cl; its own record has a doubt; its sort is unchecked against measurements. Here the slab is probably too thin or too distorted, so Ta's lines may be off by 0.8 eV, which can be most of a shift, and others are less sure. The runs have no spin, and for such a Ti cases with and without spin compare poorly.", "RPBE": -6.93, "PBEsol": -6.56}, {"member": "ZrCl4", "note": "3d5/2 of Zr in ZrCl4, bonded to 4 Cl, and to N and 2 Ta of the surface; counted from free ZrCl4's Zr bonded to 4 Cl; its own record has a doubt; its sort is unchecked against measurements. Here the slab is probably too thin or too distorted, so Ta's lines may be off by 0.8 eV, which can be most of a shift, and others are less sure.", "r²SCAN": -6.1, "RPBE": -5.93, "PBEsol": -5.6}, {"member": "HfCl4", "note": "4f7/2 of Hf in HfCl4, bonded to 4 Cl, and to N of the surface; counted from free HfCl4's Hf bonded to 4 Cl; its own record has a doubt; its sort is unchecked against measurements. Here the slab is probably too thin or too distorted, so Ta's lines may be off by 0.8 eV, which can be most of a shift, and others are less sure.", "r²SCAN": -5.34, "RPBE": -5.22, "PBEsol": -4.94}]}, {"quantity": "Cl 2p3/2 binding energy from the Fermi level, in eV", "methods_and_checks": ["Plane-wave PAW DFT in VASP 6.6.1, as the difference of total energies with and without a core hole, corrected on a surface for the hole's periodic images. Each functional takes the same structure, which r²SCAN+rVV10 in our DFT code relaxed, mostly from a learned potential's proposal. Each element's binding energies are tied to one measured line, so the functionals' agreement on their size shows little, and it's their changes between members that test them. The runs have a frozen core, and on our test molecules r²SCAN's 2p shifts of Al, Si, P and S were on average 6 to 7% larger than all-electron PySCF's, by up to 0.6 eV, and some metals' were off by as large a share or more. A small shift whose initial- and final-state parts nearly cancel can be off by a larger one. A member with unlike atoms of an element gives the sort that its note names. Unless the quantity names an element, that atom can be of another element from one member to the next, as the one that binds comes first. Outside metals each face has its own zero, its vacuum level, so a change of binding energy between faces includes that of their potentials, and spectra wouldn't show it as it stands. Members can differ in their site and coverage, and their own records have the known errors."], "members": [{"member": "SiCl4", "note": "2p3/2 of Cl in SiCl4, bonded to Si, and to Ta of the surface; its own record has a doubt; its sort is unchecked against measurements. Here the slab is probably too thin or too distorted, so Ta's lines may be off by 0.8 eV, which can be most of a shift, and others are less sure.", "r²SCAN": 199.32, "RPBE": 199.29, "PBEsol": 199.27}, {"member": "TiCl4", "note": "2p3/2 of Cl in TiCl4, bonded to Ti, and to Ta of the surface; its own record has a doubt; its sort is unchecked against measurements. Here the slab is probably too thin or too distorted, so Ta's lines may be off by 0.8 eV, which can be most of a shift, and others are less sure.", "r²SCAN": 199.44, "RPBE": 199.42, "PBEsol": 199.41}, {"member": "ZrCl4", "note": "2p3/2 of Cl in ZrCl4, bonded to Zr, and to Ta of the surface; its own record has a doubt; its sort is unchecked against measurements. Here the slab is probably too thin or too distorted, so Ta's lines may be off by 0.8 eV, which can be most of a shift, and others are less sure.", "r²SCAN": 199.67, "RPBE": 199.63, "PBEsol": 199.62}, {"member": "HfCl4", "note": "2p3/2 of Cl in HfCl4, bonded to Hf, and to Ta of the surface; its own record has a doubt; its sort is unchecked against measurements. Here the slab is probably too thin or too distorted, so Ta's lines may be off by 0.8 eV, which can be most of a shift, and others are less sure.", "r²SCAN": 199.91, "RPBE": 199.86, "PBEsol": 199.84}], "agreement": {"margin": 0.1, "all methods": {"on_each_member's_sign": {"agree": 4, "disagree": 0}, "on_each_pair's_order": {"agree": 6, "disagree": 0}}, "RPBE against r²SCAN": {"on_each_member's_sign": {"agree": 4, "disagree": 0}, "on_each_pair's_order": {"agree": 6, "disagree": 0}, "mean_difference": -0.035, "mean_absolute_difference_as_percent_of_the_mean_size": 0.0, "mean_absolute_difference_in_changes_between_members_as_percent_of_their_mean_size": 5.0}, "PBEsol against r²SCAN": {"on_each_member's_sign": {"agree": 4, "disagree": 0}, "on_each_pair's_order": {"agree": 6, "disagree": 0}, "mean_difference": -0.05, "mean_absolute_difference_as_percent_of_the_mean_size": 0.0, "mean_absolute_difference_in_changes_between_members_as_percent_of_their_mean_size": 6.0}}}, {"quantity": "shift from the substrate's own line, of a surface atom that the species has changed, in eV", "methods_and_checks": ["Plane-wave PAW DFT in VASP 6.6.1, as the difference of total energies with and without a core hole, corrected on a surface for the hole's periodic images. Each functional takes the same structure, which r²SCAN+rVV10 in our DFT code relaxed, mostly from a learned potential's proposal. Each element's binding energies are tied to one measured line, so the functionals' agreement on their size shows little, and it's their changes between members that test them. The runs have a frozen core, and on our test molecules r²SCAN's 2p shifts of Al, Si, P and S were on average 6 to 7% larger than all-electron PySCF's, by up to 0.6 eV, and some metals' were off by as large a share or more. A small shift whose initial- and final-state parts nearly cancel can be off by a larger one. A member with unlike atoms of an element gives the sort that its note names. Unless the quantity names an element, that atom can be of another element from one member to the next, as the one that binds comes first. Outside metals each face has its own zero, its vacuum level, so a change of binding energy between faces includes that of their potentials, and spectra wouldn't show it as it stands. Members can differ in their site and coverage, and their own records have the known errors."], "members": [{"member": "SiCl4", "note": "4f7/2 of surface Ta bonded to 5 N, and to Cl of the species; its own record has a doubt; its sort is unchecked against measurements. Here the slab is probably too thin or too distorted, so Ta's lines may be off by 0.8 eV, which can be most of a shift, and others are less sure.", "r²SCAN": -0.12, "RPBE": -0.15, "PBEsol": -0.16}, {"member": "TiCl4", "note": "4f7/2 of surface Ta bonded to 5 N, and to Cl and Ti of the species; its own record has a doubt; its sort is unchecked against measurements. Here the slab is probably too thin or too distorted, so Ta's lines may be off by 0.8 eV, which can be most of a shift, and others are less sure.", "r²SCAN": -0.15, "RPBE": -0.16, "PBEsol": -0.16}, {"member": "ZrCl4", "note": "4f7/2 of surface Ta bonded to 5 N, and to Cl and Zr of the species; its own record has a doubt; its sort is unchecked against measurements. Here the slab is probably too thin or too distorted, so Ta's lines may be off by 0.8 eV, which can be most of a shift, and others are less sure.", "r²SCAN": -0.2, "RPBE": -0.2, "PBEsol": -0.2}, {"member": "HfCl4", "note": "4f7/2 of surface Ta bonded to 5 N, and to Cl of the species; its own record has a doubt; its sort is unchecked against measurements. Here the slab is probably too thin or too distorted, so Ta's lines may be off by 0.8 eV, which can be most of a shift, and others are less sure.", "r²SCAN": -0.22, "RPBE": -0.22, "PBEsol": -0.21}], "agreement": {"margin": 0.1, "all methods": {"on_each_member's_sign": {"agree": 4, "disagree": 0}, "on_each_pair's_order": {"agree": 0, "disagree": 0, "too_close_to_tell": 6}}, "RPBE against r²SCAN": {"on_each_member's_sign": {"agree": 4, "disagree": 0}, "on_each_pair's_order": {"agree": 0, "disagree": 0, "too_close_to_tell": 6}, "mean_difference": -0.01, "mean_absolute_difference_as_percent_of_the_mean_size": 5.8, "mean_absolute_difference_in_changes_between_members_as_percent_of_their_mean_size": null}, "PBEsol against r²SCAN": {"on_each_member's_sign": {"agree": 4, "disagree": 0}, "on_each_pair's_order": {"agree": 0, "disagree": 0, "too_close_to_tell": 6}, "mean_difference": -0.01, "mean_absolute_difference_as_percent_of_the_mean_size": 8.7, "mean_absolute_difference_in_changes_between_members_as_percent_of_their_mean_size": null}}}]}